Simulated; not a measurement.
{"formula": "GaAl3P4", "space_group": "P-43m", "property": "a dopant's or impurity's charge states, levels and formation energy", "of": {"defect": "interstitial Cu"}, "series": ["Guests between the atoms in GaAl3P4 (P-43m)", "Cu between the atoms in different crystals"], "results": {"r²SCAN": {"method": {"name": "r²SCAN supercell at one k-point, searched from several starting structures in PBEsol, corrected for its size, and set against HSE06's band edges, with the energies of the states that are stable or nearly so from a larger supercell of 96 atoms", "program": "VASP 6.6.1 for the supercells and the alignment of the band edges, and our DFT code for the host's permittivities, gap in HSE06 and competing phases, with our own scripts for the search, the relaxations and the size correction", "known_error": "As it's run here, against 10 measured levels of interstitials (all in Si or Ge), this method was 0.08 eV off on average, or 7% of the gap (18% at worst), where guessing mid-gap is 27% off. Any that it didn't find in the gap (2) count as at its edge. That passed our mark. The tests of the method as it's run here weren't blind: the calculation, and our rules for which values count, were refined after results on those cases had been seen, though nothing was fitted to them. Formation energies were checked only for 8 interstitial 3d metals in Si, and were 0.43 eV (16%) from measured ones on average, and mostly too low.", "formation_energies": "They are VASP's, all raised by 0.01 eV, which is our DFT code's difference from it on single points at a charge of +1, each with its own elements. That is because VASP's PAW files here are lighter."}, "values": {"host_band_gap_in_HSE06_eV": 2.31, "stable_charges": [1, 0], "transition_levels": [{"charges": "+1/0", "rests_on": "a hydrogen-like model with r²SCAN's band mass", "above_valence_band_eV": 2.16, "below_conduction_band_eV": 0.15, "kind": "shallow donor"}], "formation_energy_with_fermi_level_at_valence_band_top_eV": {"+1": -0.03, "0": 2.13}, "formation_energy_with_fermi_level_in_mid_gap_eV": 1.12, "growth_for_these_energies": {"favours_the_defect": "most", "chemical_potentials_from_elements_at_0_K_eV": {"Cu": 0.0}, "in_equilibrium_with": ["elemental Cu"]}}, "bader_charges": {"method": "Bader's partition of r²SCAN's density in our DFT code, on VASP's structures and spins, in units of e. They are usually much smaller than formal charges.", "by_the_cell's_charge": {"+1": {"guest": 0.24, "nearest_neighbours": [{"element": "Al", "count": 6, "mean_charge": 2.22, "in_the_perfect_crystal": 2.21}, {"element": "P", "count": 4, "mean_charge": -1.86, "in_the_perfect_crystal": -1.89}]}}}, "second_code": {"method": "Our DFT code repeated the stable states in r²SCAN as single points on VASP's structures and spins, with its own PAW files and its own energies of the elements. It then searched each for a lower electronic state, with the spin free and the atoms held. The structures, the band edges, any change in a larger supercell and any hydrogen-like estimate are taken from the first calculation, so those aren't checked.", "formation_energy_from_the_elements_in_mid_gap": {"VASP_eV": 1.11, "dft_eV": 1.12, "difference_as_percent": 0.7}, "search_by_charge": {"+1": "It found no state more than 0.05 eV lower."}}}, "HSE06": {"method": {"name": "HSE06 supercell at one k-point, with the atoms relaxed from where r²SCAN left them after a search in PBEsol, and corrected for its size, with r²SCAN's changes of energy in a larger supercell of 96 atoms", "program": "Our DFT code, after the semilocal runs in VASP 6.6.1, with our own scripts for the search, the relaxations and the size correction", "known_error": "As it's run here, against 9 measured levels of interstitials (all in Si or Ge), this method was 0.13 eV off on average, or 12% of the gap (28% at worst), where guessing mid-gap is 26% off. Any that it didn't find in the gap (2) count as at its edge. That missed our pass mark, since it lacked over a fifth of the levels. It gave no value for 1 more. The tests of the method as it's run here weren't blind: the calculation, and our rules for which values count, were refined after results on those cases had been seen, though nothing was fitted to them."}, "values": {"host_band_gap_eV": 2.31, "stable_charges": [1, 0], "transition_levels": [{"charges": "+1/0", "rests_on": "a hydrogen-like model with r²SCAN's band mass", "above_valence_band_eV": 2.16, "below_conduction_band_eV": 0.15, "kind": "shallow donor"}]}}, "DD-RSH-CAM": {"method": {"name": "DD-RSH-CAM supercell at one k-point, with the atoms relaxed from where r²SCAN left them after a search in PBEsol, and corrected for its size, with r²SCAN's changes of energy in a larger supercell of 96 atoms", "program": "Our DFT code, after the semilocal runs in VASP 6.6.1, with our own scripts for the search, the relaxations and the size correction", "known_error": "As it's run here, against 9 measured levels of interstitials (all in Si or Ge), this method was 0.23 eV off on average, or 20% of the gap (54% at worst), and mostly too high, where guessing mid-gap is 26% off. Any that it didn't find in the gap (2) count as at its edge. That missed our pass mark, since it lacked over a fifth of the levels. It gave no value for 1 more. The tests of the method as it's run here weren't blind: the calculation, and our rules for which values count, were refined after results on those cases had been seen, though nothing was fitted to them."}, "values": {"stable_charges": null, "transition_levels": null}}}, "agreement": "The functionals r²SCAN and HSE06 agree that this defect can turn positive (a donor level), and that it is stable at a charge of +1 and 0. A level counts here however deep it is, and needn't dope the crystal. The defect has no settled list of charges in DD-RSH-CAM. The one level that can be compared is (+1/0): r²SCAN and HSE06 make it shallow by the same hydrogen-like model, and differ by under 1% of the gap. Levels that aren't settled in DD-RSH-CAM are left out of this comparison, and may differ more. These results aren't independent: the hybrids start from r²SCAN's structures and spins, or from each other's, and try no other charge, and r²SCAN takes HSE06's band edges.", "formation_energy_from_the_elements_in_mid_gap": {"about": "The guest comes from its element at 0 K, and any atom that it replaces returns to its own, so no compound limits their chemical potentials. The Fermi level is in the middle of HSE06's gap, and each method has its own lowest charge there. The elements have r²SCAN's structures and magnetic orders in each method, but for weak moments and moves worth under 0.05 eV, and any change that r²SCAN found in a larger supercell is added in each. Unless it's noted otherwise, the r²SCAN and rev-vdW-DF2 values are VASP's, shifted by our DFT code's difference from it on single points in r²SCAN. The HSE06 value comes from the same code and supercells as its levels, with no dispersion forces. The rev-vdW-DF2 value comes from single points in VASP on r²SCAN's structures and spins, at each charge within 0.5 eV of the lowest in r²SCAN. HSE06's and rev-vdW-DF2's formation energies haven't been checked against measurements.", "r²SCAN": {"program": "VASP, shifted towards our DFT code", "charge": 1, "energy_eV": 1.12}, "HSE06": {"program": "our DFT code", "charge": 1, "energy_eV": 0.96, "by_charge_with_fermi_level_at_valence_band_top_eV": {"+1": -0.19}}, "rev-vdW-DF2": {"program": "VASP, shifted towards our DFT code", "charge": 1, "energy_eV": 1.17}, "agreement": {"on_the_sign": "they agree", "spread_eV": 0.21, "spread_as_percent_of_the_mean_size": 19}}, "explaining_quantities": {"about": "These are for the first supercell, and the charges that came out stable, except those whose energy is only an estimate. Each functional relaxes from the last one's structure, and stops once it's predicted to gain under 8 meV more (16 in r²SCAN, after its first step), so distances may be a few hundredths of an Å off its own minimum, or still the last one's. One k-point can split bonds that should be equal, by as much as 6% for a soft centre in a narrow gap, and so a splitting of that size doesn't show a real distortion. A guest's move off its site may be false too. Orbitals are Kohn–Sham ones at the supercell's one k-point, which misses the band edges, and count from that functional's own valence-band top with no correction for the cell's charge, so they aren't transition levels. The nearest atoms needn't all be bonded.", "host_band_edges_on_r²SCAN's_structure_with_the_mean_potentials_aligned": {"r²SCAN": {"valence_band_top_eV": 0.0, "conduction_band_bottom_eV": 1.94}, "HSE06": {"valence_band_top_eV": -0.29, "conduction_band_bottom_eV": 2.02}}, "host_static_permittivity_in_r²SCAN_principal_values": [10.0, 10.0, 10.0], "r²SCAN": {"moments_and_shares": "within VASP's atomic spheres", "by_charge": {"+1": {"no_atom_moved_in_this_functional": true, "nearest_atoms_Å": {"P": [2.38, 2.39, 2.41, 2.41], "Al": [2.76, 2.78, 2.78, 2.78, 2.78, 2.81]}, "largest_move_of_a_host_atom_Å": 0.08, "the_cell's_moment_μB": 0, "highest_filled_orbital": {"eV": -0.45, "percent_on_the_guest": 15}, "lowest_empty_orbital": {"eV": 2.04, "percent_on_the_guest": 20}}}}, "HSE06": {"moments_and_shares": "Hirshfeld's and Voronoi's, in our DFT code", "by_charge": {"+1": {"no_atom_moved_in_this_functional": true, "nearest_atoms_Å": {"P": [2.38, 2.39, 2.41, 2.41], "Al": [2.76, 2.78, 2.78, 2.78, 2.78, 2.81]}, "largest_move_of_a_host_atom_Å": 0.08, "the_cell's_moment_μB": 0, "highest_filled_orbital": {"eV": -0.51, "percent_on_the_guest": 4}, "lowest_empty_orbital": {"eV": 2.51, "percent_on_the_guest": 8}}}}, "DD-RSH-CAM": {"moments_and_shares": "Hirshfeld's and Voronoi's, in our DFT code", "by_charge": {"+1": {"is_settled": false, "nearest_atoms_Å": {"P": [2.39, 2.39, 2.41, 2.41], "Al": [2.77, 2.78, 2.79, 2.79, 2.79, 2.81]}, "largest_move_of_a_host_atom_Å": 0.08, "the_cell's_moment_μB": 0, "highest_filled_orbital": {"eV": -0.54, "percent_on_the_guest": 2}, "lowest_empty_orbital": {"eV": 2.74, "percent_on_the_guest": 7}}, "0": {"is_settled": false, "nearest_atoms_Å": {"P": [2.41, 2.41, 2.42, 2.42], "Al": [2.76, 2.77, 2.77, 2.77, 2.78, 2.79]}, "largest_move_of_a_host_atom_Å": 0.1, "the_cell's_moment_μB": 1, "moment_on_the_guest_μB": 0.06, "highest_filled_orbital": {"eV": 2.21, "percent_on_the_guest": 7}, "lowest_empty_orbital": {"eV": 2.76, "percent_on_the_guest": 6}}}}}, "structure": {"host": {"relaxed_in": "r²SCAN", "relaxed_by": "our DFT code", "cell": {"a": 5.473}, "sites": [["Ga", "1a", 0, 0, 0], ["Al", "3c", 0, 0.5, 0.5], ["P", "4e", 0.2502, 0.2502, 0.2502]], "starting_structure": "an ordered model of a disordered alloy, made by putting other elements into a structure from the Materials Project or the Crystallography Open Database and relaxing it with the learned potential PET-OMat"}, "defect_in_r²SCAN": {"supercell_vectors_Å": [[-5.473, -5.473, 5.473], [-5.473, 5.473, 5.473], [-5.473, 0.0, -10.945]], "the_16_nearest_atoms_from_the_guest_by_charge_Å": {"+1": [["P", 1.36, 1.38, -1.38], ["P", 1.36, -1.39, 1.39], ["P", -1.41, -1.38, -1.38], ["P", -1.41, 1.38, 1.38], ["Al", 2.76, 0.0, 0.0], ["Al", -0.03, -2.77, 0.0], ["Al", -0.03, 2.78, 0.0], ["Al", -0.02, 0.0, 2.78], ["Al", -0.03, 0.01, -2.78], ["Al", -2.81, 0.0, 0.0], ["P", 4.09, 1.38, 1.38], ["P", 4.1, -1.37, -1.37], ["P", 1.35, 4.1, 1.37], ["P", 1.35, 1.38, 4.11], ["P", 1.34, -1.37, -4.12], ["P", 1.34, -4.12, -1.37]]}}}, "notes": {"on all the methods": ["Charges from +3 to −1 were calculated, in a supercell of 48 atoms whose images lie 9.5 Å apart. There, at one mean-value k-point, away from Γ, VASP relaxed 102 defect structures with PBEsol, and then, with r²SCAN, the best at each charge that the defect held. A relaxation stops, often at its first step in the second functional, once it is predicted to gain under 4 meV more in the first or 8 meV in the second (16 after its first step), and that gain is counted. One that runs out of steps may have up to 50 meV left. The size correction (after Kumagai and Oba) uses a static permittivity of 10.0. Of the structures in PBEsol, 72 began from random places, at charges of +1, 0 and −1, and one of these came to no usable end. An earlier best structure at each such charge was also relaxed further in PBEsol, towards a tolerance of 0.2 meV. Where PBEsol left other forms near the best there, the lowest few were relaxed in r²SCAN too. Last, three in PBEsol began from the best structure of a nearby charge. That stage found no clearly lower state that is counted.", "Only its likeliest places and some random ones were calculated, so a lower one may have been missed.", "A guest that takes a host atom's site, and leaves that atom between the others, can count as this defect too, but the search often misses such forms. The values aren't compared with those of the two as separate defects, which may cost less.", "Every value leaves out spin–orbit coupling, which in r²SCAN narrows the host's gap by 0.02 eV (1%).", "The host was relaxed with its symmetry kept. On a coarser k-mesh that both codes took, VASP's gap with the supercell's PAW files differs from our DFT code's in HSE06 by +0.003 eV (+0.1%), and in DD-RSH-CAM by +0.009 eV (+0.4%).", "DD-RSH-CAM's share of exact exchange comes from the electronic permittivity in r²SCAN, and wasn't made self-consistent. Fitted to the screening in the random-phase approximation on r²SCAN's bands, its inverse range is 1.24 Å⁻¹.", "The search can still miss a lower structure. In 91 settled defects of a random sample, twelve further random starting structures at each charge that they held lowered the least energy at some Fermi level by over 0.1 eV in 11, in r²SCAN's first supercell. The median of those falls was 0.4 eV (17% of the gap), and the largest 1.9 eV. Counting unstable charges too, 27 of 424 states fell by over 0.1 eV. This record's search had one more round than was tested there, and how often that still misses a structure wasn't measured.", "To scale any error here, 0.1 eV is 4.3% of this crystal's gap in HSE06. The tests and other runs of ours that the methods' notes cite mostly used earlier builds of the programs."], "on r²SCAN": ["Aligned by the mean electrostatic potential, HSE06's valence-band top lies 0.29 eV below r²SCAN's, and its conduction-band bottom 0.08 eV above r²SCAN's, whose gap is 1.94 eV with the supercell's settings. Unless it is said below, a deep level stays put while those edges move, so its depth changes by that edge's shift.", "With r²SCAN, VASP also relaxed the states that are stable or nearly so in a larger supercell, of 96 atoms whose images lie 13.4 Å apart, and corrected them likewise. That changed their energies by 0.00 eV at +1, −0.05 eV at 0 and −0.10 eV at −1. The results include those changes, while the structures are the first cell's. Any other charge takes the change of the nearest one that was repeated. Counting from the valence-band top, the first cell alone gave (+1/0) shallow, about 0.15 eV from the conduction-band bottom by a hydrogen-like model.", "The level (+1/0) is shallow: no deeper state of its electron was found by a search that began in PBEsol, and a hydrogen-like model with a calculated band mass of 1.1 free-electron masses binds it by roughly 0.15 eV.", "At a charge of +1, it has 4 P at 2.38 to 2.41 Å and 6 Al at 2.76 to 2.81 Å.", "Where Cu has a partly filled d or f shell, its levels are less sure, since r²SCAN misplaces such a shell.", "With the Fermi level at the valence-band top, the formation energy is 2.29 eV at a charge of +3, 1.32 eV at +2 and 4.67 eV at −1. By these runs those charges are never stable, and in a larger cell the defect may not keep them.", "With the Fermi level less than 0.03 eV above the valence-band top its energy is below zero, so it would form until it had pushed the Fermi level back.", "The chemical potentials rest on energies at 0 K in r²SCAN, by our DFT code, of the elements, the host and any competing phases, each relaxed within its symmetry and searched for lower magnetic states in small cells. Those phases were picked from lists of known and predicted crystals by earlier calculations and learned potentials' estimates, so one may have been missed. Unmeasured cells that seem to be only the host with a little of the guest weren't counted.", "Only the nearest neighbours are listed, so longer bonds may be left out."], "on HSE06": ["Our DFT code then relaxed the perfect cell and five of the defect's structures in HSE06, on the same lattice. The perfect cell's atoms hardly moved. The valence-band top and the gap of 2.31 eV are HSE06's by our DFT code for the crystal's own cell, whose atoms were relaxed likewise, but on a k-mesh and with its symmetry kept. That hardly changed the gap.", "At each structure's end our DFT code searched for a lower electronic state, with the net spin free. The atoms were held in that search, so it can miss a state that is lower only once they have moved. For the states that count it found none more than 0.03 eV lower.", "With r²SCAN, VASP also relaxed the states that are stable or nearly so in a larger supercell, of 96 atoms whose images lie 13.4 Å apart, and corrected them likewise. That changed their energies by 0.00 eV at +1, −0.05 eV at 0 and −0.10 eV at −1. HSE06 wasn't run in that cell, and its energies at those charges are given the same changes. Any other charge takes the change of the nearest one that was repeated.", "As the Fermi level rises through the gap, the defect's charge goes from +1 to 0. (+1/0) is shallow: no deeper state of its electron was found, and a hydrogen-like model with a calculated band mass of 1.1 free-electron masses binds it by roughly 0.15 eV. No negative state was found to be stable in the gap (though the crossing (+1/−1) lies only 0.02 eV inside the conduction band).", "Counting from the valence-band top, the study from r²SCAN's energies, in the same gap, has (+1/0) shallow, about 0.15 eV from the conduction-band bottom by a hydrogen-like model.", "At a charge of +1, it has 4 P at 2.38 to 2.41 Å and 6 Al at 2.76 to 2.81 Å.", "The defect's own relaxation in HSE06 gained 0.01 eV at +3, 0.01 eV at +2, 0.00 eV at +1, 0.00 eV at 0 and 0.00 eV at −1.", "Where Cu has a partly filled d or f shell, its levels are less sure, since its starting structures and spins come from semilocal functionals, and a hybrid too can misplace such a shell.", "A shallow level's depth isn't the hybrid's own, since the model takes the mass and permittivity that the study in r²SCAN used.", "Only the nearest neighbours are listed, so longer bonds may be left out."], "on DD-RSH-CAM": ["Our DFT code then relaxed the perfect cell and five of the defect's structures in DD-RSH-CAM, on the same lattice. The perfect cell's atoms moved by up to 0.01 Å, which gained 0.01 eV, and the defect's structures were given the same moves beforehand. The valence-band top and the gap of 2.46 eV are DD-RSH-CAM's by our DFT code for the crystal's own cell, whose atoms were relaxed likewise, but on a k-mesh and with its symmetry kept. That widened the gap by 0.01 eV. DD-RSH-CAM's share of exact exchange falls from 100% at short range to 13% at long range, which is the inverse of the crystal's electronic permittivity, and is half way between at 0.4 Å.", "At each structure's end our DFT code searched for a lower electronic state, with the net spin free. The atoms were held in that search, so it can miss a state that is lower only once they have moved. For the states that count it found none more than 0.03 eV lower.", "With r²SCAN, VASP also relaxed the states that are stable or nearly so in a larger supercell, of 96 atoms whose images lie 13.4 Å apart, and corrected them likewise. That changed their energies by 0.00 eV at +1, −0.05 eV at 0 and −0.10 eV at −1. DD-RSH-CAM wasn't run in that cell, and its energies at those charges are given the same changes. Any other charge takes the change of the nearest one that was repeated.", "Its levels in DD-RSH-CAM aren't settled, since at a charge of 0 a carrier has a wide orbital, which in so small a cell gains up to 0.2 eV too much by exchange with itself.", "Counting from the valence-band top, the study from r²SCAN's energies, in HSE06's gap of 2.3 eV, has (+1/0) shallow, about 0.15 eV from the conduction-band bottom by a hydrogen-like model.", "These further numbers aren't settled. By DD-RSH-CAM's own states, at +3, +2, +1, 0 and −1, (+1/0) lies 0.16 eV below the conduction-band bottom. The energy of so spread an electron depends on the cell. At its one k-point, the perfect crystal's lowest empty level lies 0.46 eV above the conduction-band bottom, and the electron gains up to 0.24 eV by exchange with itself."]}, "run_times": ["HSE06 single point, with a search for lower states, in our DFT code (48 atoms): 78 s on 8 vCPUs (AMD EPYC).", "HSE06 relaxation, with a search for lower states, in our DFT code, 6 runs (48 to 49 atoms): 37 to 684 s each on 8 vCPUs (AMD EPYC, Intel Xeon).", "HSE06 band edges of the host in our DFT code, 2 runs (8 atoms): 6 to 11 s each on 16 vCPUs (AMD EPYC, Intel Xeon).", "HSE06 relaxation of the host's own cell in our DFT code (8 atoms): 13 s on 8 vCPUs (AMD EPYC).", "DD-RSH-CAM single point, with a search for lower states, in our DFT code (48 atoms): 105 s on 8 vCPUs (AMD EPYC).", "DD-RSH-CAM relaxation, with a search for lower states, in our DFT code, 6 runs (48 to 49 atoms): 64 to 528 s each on 8 vCPUs (AMD EPYC, Intel Xeon).", "DD-RSH-CAM band edges of the host in our DFT code, 2 runs (8 atoms): 10 to 30 s each on 16 vCPUs (AMD EPYC, Intel Xeon).", "DD-RSH-CAM relaxation of the host's own cell in our DFT code (8 atoms): 17 s on 8 vCPUs (AMD EPYC).", "HSE06 single point of a reference in our DFT code (1 atoms): 14 s on 8 vCPUs (AMD EPYC).", "r²SCAN single point, with a search for lower states, in our DFT code, 2 runs (48 to 49 atoms): 29 to 36 s each on 8 vCPUs (AMD EPYC).", "r²SCAN single point of a reference in our DFT code (1 atoms): 4 s on 8 vCPUs (AMD EPYC)."]}